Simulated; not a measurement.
{"formula": "Rb2LiDyBr6", "space_group": "Fm-3m", "property": "Seebeck coefficient against doping and temperature", "of": {"carriers": "holes"}, "method": {"name": "Boltzmann equation at a constant relaxation time, on r²SCAN's bands with spin–orbit coupling and without rVV10", "program": "VASP 6.6.1 and BoltzTraP2 26.3.1", "known_error": "In our only tests with gaps over 1 eV in r²SCAN, on three oxides and TiCoSb, whose gaps reach 2.2 eV, it fell short of all 14 measured coefficients, typically by a third."}, "notes": ["The bands are VASP's, with its own PAW files, since our DFT code can't give spin–orbit coupling with the PAW files that we made to hold 4f in the core. So their gap without the coupling can differ from the ground state's.", "BoltzTraP2 interpolated the bands from 24 k-points that symmetry leaves distinct, and misses further points near the edges by about 2 meV.", "Each mass is that of one parabolic band with as many holes and the same conductivity or Seebeck coefficient.", "While one sign of carrier conducts, the coefficient depends on how the relaxation time changes with energy, and not on its length. The second set of values has scattering in proportion to the density of states, which in doped crystals missed measurements by more, nearly always falling short, and sometimes had the wrong sign.", "Doping only moves the Fermi level in the static crystal's bands, which is crude at 10²¹ per cm³. Phonon drag and polarons are left out, and whether the crystal can be so doped or so heated isn't calculated.", "The remaining notes are on the crystal's structure and ground state.", "Dy is calculated as trivalent, with its 4f electrons held in the core, so their moment and levels are left out. Its PAW file is pslibrary's, regenerated with an added f projector that was set by agreement with VASP.", "The gap in r²SCAN+rVV10 is usually too narrow, but the 4f levels that are left out, above all Pr's and Tb's, can really lie inside a wide gap, and make the real one narrower still."], "caution": "Some of these results are doubtful; see the notes after them.", "structure": {"cell": {"a": 10.848}, "sites": [["Rb", "8c", 0.25, 0.25, 0.25], ["Li", "4a", 0, 0, 0], ["Dy", "4b", 0.5, 0.5, 0.5], ["Br", "24e", 0.246, 0, 0]], "relaxed_in": "r²SCAN+rVV10", "starting_structure": "a measured one from the Crystallography Open Database"}, "values": {"net_doping_per_cm3": [1e+18, 1e+19, 1e+20, 1e+21], "seebeck_coefficient_microvolt_per_K": {"300 K": [640, 443, 256, 105], "600 K": [737, 538, 342, 153], "900 K": [777, 579, 381, 186]}, "seebeck_coefficient_with_scattering_by_density_of_states_microvolt_per_K": {"300 K": [552, 355, 174, 75], "600 K": [671, 473, 280, 113], "900 K": [725, 527, 330, 143]}, "conductivity_over_relaxation_time_1e18_per_ohm_m_s": {"300 K": [0.018, 0.18, 1.8, 17], "600 K": [0.016, 0.16, 1.6, 15], "900 K": [0.014, 0.14, 1.4, 13]}, "fermi_level_below_the_valence_band_top_eV": {"300 K": [-0.12, -0.06, 0.01, 0.1], "600 K": [-0.31, -0.19, -0.07, 0.08], "900 K": [-0.52, -0.34, -0.16, 0.04]}, "conductivity_mass_in_electron_masses": {"300 K": [1.5, 1.5, 1.6, 1.7], "600 K": [1.7, 1.7, 1.7, 1.9], "900 K": [2.1, 2.1, 2.1, 2.3]}, "seebeck_mass_in_electron_masses": {"300 K": [3.1, 3.1, 3.3, 3.8], "600 K": [3.3, 3.3, 3.3, 3.1], "900 K": [3.0, 3.0, 3.0, 2.8]}, "highest_power_factor_over_relaxation_time_1e10_W_per_m_K2_s": {"300 K": 19, "600 K": 36, "900 K": 43}, "doping_at_that_power_factor_per_cm3": {"300 K": 7e+20, "600 K": 8e+20, "900 K": 1e+21}, "seebeck_coefficient_at_that_power_factor_microvolt_per_K": {"300 K": 126, "600 K": 171, "900 K": 186}, "gap_of_these_bands_eV": 4.54}, "ground_state": {"method": "r²SCAN+rVV10", "program": "our DFT code", "energy_above_hull_meV_per_atom": 11, "magnetic_order_without_4f_moments": "none"}, "notes_on_the_results": {"notes": ["The bands have a gap of 4.54 eV, against a gap of 4.70 eV without spin–orbit coupling. The 4f electrons of Dy are held in the core. That leaves out their moments, which would scatter the carriers, and their levels, which may lie in the gap and trap them.", "Within 0.3 eV of their top, the valence bands have maxima at Γ (one valley, shared by 2 bands), at Γ (one valley, shared by 2 bands, 0.25 eV lower) and at Γ (one valley, 0.27 eV lower).", "The highest power factor is sought among the dopings of 10¹⁷ to 10²¹ per cm³ that give the coefficient the carriers' own sign, and leave the Fermi level within 0.5 eV of the gap. At 900 K it is still rising at one of those limits.", "The remaining notes are on the crystal's structure and ground state.", "The crystal's relaxation began in space group I4/mmm with 10 atoms in the primitive cell, and ended within 0.03 Å of the higher symmetry of space group Fm-3m."]}, "run_times": {"this_property": ["VASP, r²SCAN single point, 2 runs (10 atoms): 2.1 min (16 k-points, light settings) and 2.9 min (4×4×4 k-mesh) on 4 vCPUs.", "VASP, r²SCAN single point with band energies (10 atoms, 3×3×3 k-mesh, bands at 22 k-points): 2.2 min on 16 vCPUs (Intel Xeon).", "VASP, r²SCAN+SOC single point with band energies, 2 runs (10 atoms, 3×3×3 k-mesh): 15 min (bands at 10 k-points) and 24 min (bands at 38 k-points) on 16 vCPUs (AMD EPYC).", "BoltzTraP2, band interpolation and Boltzmann transport (10 atoms, 13 bands, 24 irreducible k-points): 4 s on 4 vCPUs (AMD EPYC).", "BoltzTraP2, band interpolation and search for valleys (10 atoms, 13 bands, 24 irreducible k-points): 2 s on 4 vCPUs (AMD EPYC).", "Together these used 11 vCPU-hours."]}}